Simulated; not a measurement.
{"series": "A molecule breaks one of a surface atom's bonds (the proton's relay: none; the surface: α-cristobalite SiO₂(101) with 4.9 F per nm²; the site: 1; the bond: to *O (a back bond); the atom's end groups: F; the atom's bonds to the solid: 3)", "what_changes": "the etchant", "about": "These values are gathered from the members' own records, and the series may have further members that aren't given here. A pair of members is compared in the methods that have both. The methods disagree on it if two put it in opposite orders, each by more than any stated margin, and it's otherwise too close to tell if one is within that margin. Signs are counted likewise. A percentage is null where the mean size is within the margin. Agreement between methods doesn't show that they're right.", "quantities": [{"quantity": "the barrier from the lowest earlier minimum on the surface to the saddle, in eV", "methods_and_checks": ["Plane-wave PAW DFT on slabs in VASP 6.6.1, with no zero-point terms. A learned potential proposed the structures, r²SCAN+rVV10 converged them, and any other method is a single point on those. Where 17 saddles from the same search were set against experiments, mostly for small molecules on silicon and metals, r²SCAN+rVV10's energy from the gas was off by 0.38 eV on average (70% of their mean size), and too low in 16. Against seven measured activation energies of eliminations from silanes, halodisilanes and germanes in the gas, r²SCAN+rVV10 with zero-point terms was off by 0.18 eV on average (8%), and missed our mark on the changes between like reactions (0.28 eV off, or about 100% of their mean size). On those molecules ωB97M-V (7%) and CCSD(T) (5%) met our marks. The highest step of one atom's removal didn't predict the measured activation energies of eight whole etches of Si and SiO₂, and missed our mark. Three of those, all by halogens or their atoms, had a stage for which no path to a stable product was found, and the other five were off by 0.8 eV on average (about 80%). These checks, and any counts of repeated searches, are from calculations in our DFT code, another code. The quickest 26 of 28 steps that were searched afresh in both codes had the same sort of outcome, though in one a search found only a part of the path. Their r²SCAN+rVV10 barriers and other energies differed by a mean 0.018 eV (under 2%), and by at most 0.05 eV but for two reaction energies (0.13 and 0.28 eV), whose searches probably found different products. The other 2 weren't compared. RPBE has no dispersion term, so can put a state that dispersion binds, as it does a large adsorbed molecule, far too high. The methods' agreement is therefore also counted without it. A value “on a cluster” is a hybrid's on the slab, corrected to the named method on a cluster that is cut from it, and so isn't independent of that hybrid's."], "members": [{"member": "CF₄", "r²SCAN+rVV10": 3.37, "CCSD(T) on a cluster": 3.85, "HSE06-D3(BJ)": 3.7, "rev-vdW-DF2": 3.21, "RPBE": 3.56, "ωB97M-V on a cluster": 3.64}, {"member": "CHF₃", "r²SCAN+rVV10": 2.8, "CCSD(T) on a cluster": 3.12, "HSE06-D3(BJ)": 3.05, "rev-vdW-DF2": 2.68, "RPBE": 2.97, "ωB97M-V on a cluster": 2.95}, {"member": "CH₃F", "r²SCAN+rVV10": 2.7, "CCSD(T) on a cluster": 2.98, "HSE06-D3(BJ)": 2.92, "rev-vdW-DF2": 2.54, "RPBE": 2.8, "ωB97M-V on a cluster": 2.85}, {"member": "COF₂", "r²SCAN+rVV10": 1.88, "CCSD(T) on a cluster": 2.22, "HSE06-D3(BJ)": 2.15, "rev-vdW-DF2": 1.79, "RPBE": 2.22, "ωB97M-V on a cluster": 2.09}, {"member": "ClF₃", "note": "Its own record lists a doubt.", "r²SCAN+rVV10": 0.78, "CCSD(T) on a cluster": 1.04, "HSE06-D3(BJ)": 0.97, "rev-vdW-DF2": 0.71, "RPBE": 0.99, "ωB97M-V on a cluster": 1.03}, {"member": "Cl₂", "note": "Its value was withheld."}, {"member": "FNO", "note": "Its own record lists a doubt.", "r²SCAN+rVV10": 0.6, "CCSD(T) on a cluster": 0.74, "HSE06-D3(BJ)": 0.71, "rev-vdW-DF2": 0.67, "RPBE": 1.04, "ωB97M-V on a cluster": 0.7}, {"member": "HCl", "r²SCAN+rVV10": 1.46, "CCSD(T) on a cluster": 1.71, "HSE06-D3(BJ)": 1.5, "rev-vdW-DF2": 1.37, "RPBE": 1.51, "ωB97M-V on a cluster": 1.58}, {"member": "HF", "r²SCAN+rVV10": 1.17, "CCSD(T) on a cluster": 1.35, "HSE06-D3(BJ)": 1.21, "rev-vdW-DF2": 1.09, "RPBE": 1.19, "ωB97M-V on a cluster": 1.24}, {"member": "H₂O", "r²SCAN+rVV10": 1.24, "CCSD(T) on a cluster": 1.47, "HSE06-D3(BJ)": 1.3, "rev-vdW-DF2": 1.2, "RPBE": 1.42, "ωB97M-V on a cluster": 1.36}, {"member": "NF₃", "note": "Its own record lists a doubt.", "r²SCAN+rVV10": 2.02, "HSE06-D3(BJ)": 2.59, "rev-vdW-DF2": 1.88, "RPBE": 2.12}], "agreement": {"margin": 0.03, "all methods but CCSD(T) on a cluster and RPBE and ωB97M-V on a cluster": {"on_each_member's_sign": {"agree": 10, "disagree": 0}, "on_each_pair's_order": {"agree": 45, "disagree": 0}}, "all methods": {"on_each_member's_sign": {"agree": 10, "disagree": 0}, "on_each_pair's_order": {"agree": 43, "disagree": 2}}, "HSE06-D3(BJ) against r²SCAN+rVV10": {"on_each_member's_sign": {"agree": 10, "disagree": 0}, "on_each_pair's_order": {"agree": 45, "disagree": 0}, "mean_difference": 0.208, "mean_absolute_difference_as_percent_of_the_mean_size": 11.5, "mean_absolute_difference_in_changes_between_members_as_percent_of_their_mean_size": 16.8}, "rev-vdW-DF2 against r²SCAN+rVV10": {"on_each_member's_sign": {"agree": 10, "disagree": 0}, "on_each_pair's_order": {"agree": 45, "disagree": 0}, "mean_difference": -0.088, "mean_absolute_difference_as_percent_of_the_mean_size": 5.7, "mean_absolute_difference_in_changes_between_members_as_percent_of_their_mean_size": 6.8}, "RPBE against r²SCAN+rVV10": {"on_each_member's_sign": {"agree": 10, "disagree": 0}, "on_each_pair's_order": {"agree": 43, "disagree": 2}, "mean_difference": 0.18, "mean_absolute_difference_as_percent_of_the_mean_size": 10.0, "mean_absolute_difference_in_changes_between_members_as_percent_of_their_mean_size": 13.4}, "CCSD(T) on a cluster against r²SCAN+rVV10": {"on_each_member's_sign": {"agree": 9, "disagree": 0}, "on_each_pair's_order": {"agree": 36, "disagree": 0}, "mean_difference": 0.276, "mean_absolute_difference_as_percent_of_the_mean_size": 15.5, "mean_absolute_difference_in_changes_between_members_as_percent_of_their_mean_size": 9.8}, "ωB97M-V on a cluster against r²SCAN+rVV10": {"on_each_member's_sign": {"agree": 9, "disagree": 0}, "on_each_pair's_order": {"agree": 36, "disagree": 0}, "mean_difference": 0.16, "mean_absolute_difference_as_percent_of_the_mean_size": 9.0, "mean_absolute_difference_in_changes_between_members_as_percent_of_their_mean_size": 7.0}}}, {"quantity": "the largest rise on the whole way from the reactants to the products, any desorption included, in eV", "methods_and_checks": ["Plane-wave PAW DFT on slabs in VASP 6.6.1, with no zero-point terms. A learned potential proposed the structures, r²SCAN+rVV10 converged them, and any other method is a single point on those. Where 17 saddles from the same search were set against experiments, mostly for small molecules on silicon and metals, r²SCAN+rVV10's energy from the gas was off by 0.38 eV on average (70% of their mean size), and too low in 16. Against seven measured activation energies of eliminations from silanes, halodisilanes and germanes in the gas, r²SCAN+rVV10 with zero-point terms was off by 0.18 eV on average (8%), and missed our mark on the changes between like reactions (0.28 eV off, or about 100% of their mean size). On those molecules ωB97M-V (7%) and CCSD(T) (5%) met our marks. The highest step of one atom's removal didn't predict the measured activation energies of eight whole etches of Si and SiO₂, and missed our mark. Three of those, all by halogens or their atoms, had a stage for which no path to a stable product was found, and the other five were off by 0.8 eV on average (about 80%). These checks, and any counts of repeated searches, are from calculations in our DFT code, another code. The quickest 26 of 28 steps that were searched afresh in both codes had the same sort of outcome, though in one a search found only a part of the path. Their r²SCAN+rVV10 barriers and other energies differed by a mean 0.018 eV (under 2%), and by at most 0.05 eV but for two reaction energies (0.13 and 0.28 eV), whose searches probably found different products. The other 2 weren't compared. RPBE has no dispersion term, so can put a state that dispersion binds, as it does a large adsorbed molecule, far too high. The methods' agreement is therefore also counted without it. A value “on a cluster” is a hybrid's on the slab, corrected to the named method on a cluster that is cut from it, and so isn't independent of that hybrid's."], "members": [{"member": "CF₄", "r²SCAN+rVV10": 3.37, "CCSD(T) on a cluster": 3.85, "HSE06-D3(BJ)": 3.7, "rev-vdW-DF2": 3.21, "RPBE": 3.72, "ωB97M-V on a cluster": 3.64}, {"member": "CHF₃", "r²SCAN+rVV10": 2.8, "CCSD(T) on a cluster": 3.12, "HSE06-D3(BJ)": 3.05, "rev-vdW-DF2": 2.68, "RPBE": 3.1, "ωB97M-V on a cluster": 2.95}, {"member": "CH₃F", "r²SCAN+rVV10": 2.7, "CCSD(T) on a cluster": 2.98, "HSE06-D3(BJ)": 2.92, "rev-vdW-DF2": 2.54, "RPBE": 2.9, "ωB97M-V on a cluster": 2.85}, {"member": "COF₂", "r²SCAN+rVV10": 1.88, "CCSD(T) on a cluster": 2.22, "HSE06-D3(BJ)": 2.15, "rev-vdW-DF2": 1.79, "RPBE": 2.35, "ωB97M-V on a cluster": 2.09}, {"member": "ClF₃", "note": "Its own record lists a doubt.", "r²SCAN+rVV10": 0.78, "CCSD(T) on a cluster": 1.04, "HSE06-D3(BJ)": 0.97, "rev-vdW-DF2": 0.71, "RPBE": 1.27, "ωB97M-V on a cluster": 1.03}, {"member": "Cl₂", "note": "Its value was withheld."}, {"member": "FNO", "note": "Its own record lists a doubt.", "r²SCAN+rVV10": 0.6, "CCSD(T) on a cluster": 0.74, "HSE06-D3(BJ)": 0.71, "rev-vdW-DF2": 0.67, "RPBE": 1.12, "ωB97M-V on a cluster": 0.7}, {"member": "HCl", "r²SCAN+rVV10": 1.46, "CCSD(T) on a cluster": 1.71, "HSE06-D3(BJ)": 1.5, "rev-vdW-DF2": 1.37, "RPBE": 1.62, "ωB97M-V on a cluster": 1.58}, {"member": "HF", "r²SCAN+rVV10": 1.17, "CCSD(T) on a cluster": 1.35, "HSE06-D3(BJ)": 1.21, "rev-vdW-DF2": 1.09, "RPBE": 1.28, "ωB97M-V on a cluster": 1.24}, {"member": "H₂O", "r²SCAN+rVV10": 1.24, "CCSD(T) on a cluster": 1.47, "HSE06-D3(BJ)": 1.3, "rev-vdW-DF2": 1.2, "RPBE": 1.47, "ωB97M-V on a cluster": 1.36}, {"member": "NF₃", "note": "Its own record lists a doubt.", "r²SCAN+rVV10": 2.02, "HSE06-D3(BJ)": 2.59, "rev-vdW-DF2": 1.88, "RPBE": 2.35}], "agreement": {"margin": 0.03, "all methods but CCSD(T) on a cluster and RPBE and ωB97M-V on a cluster": {"on_each_member's_sign": {"agree": 10, "disagree": 0}, "on_each_pair's_order": {"agree": 45, "disagree": 0}}, "all methods": {"on_each_member's_sign": {"agree": 10, "disagree": 0}, "on_each_pair's_order": {"agree": 43, "disagree": 0, "too_close_to_tell": 2}}, "HSE06-D3(BJ) against r²SCAN+rVV10": {"on_each_member's_sign": {"agree": 10, "disagree": 0}, "on_each_pair's_order": {"agree": 45, "disagree": 0}, "mean_difference": 0.208, "mean_absolute_difference_as_percent_of_the_mean_size": 11.5, "mean_absolute_difference_in_changes_between_members_as_percent_of_their_mean_size": 16.8}, "rev-vdW-DF2 against r²SCAN+rVV10": {"on_each_member's_sign": {"agree": 10, "disagree": 0}, "on_each_pair's_order": {"agree": 45, "disagree": 0}, "mean_difference": -0.088, "mean_absolute_difference_as_percent_of_the_mean_size": 5.7, "mean_absolute_difference_in_changes_between_members_as_percent_of_their_mean_size": 6.8}, "RPBE against r²SCAN+rVV10": {"on_each_member's_sign": {"agree": 10, "disagree": 0}, "on_each_pair's_order": {"agree": 43, "disagree": 0, "too_close_to_tell": 2}, "mean_difference": 0.316, "mean_absolute_difference_as_percent_of_the_mean_size": 17.5, "mean_absolute_difference_in_changes_between_members_as_percent_of_their_mean_size": 15.6}, "CCSD(T) on a cluster against r²SCAN+rVV10": {"on_each_member's_sign": {"agree": 9, "disagree": 0}, "on_each_pair's_order": {"agree": 36, "disagree": 0}, "mean_difference": 0.276, "mean_absolute_difference_as_percent_of_the_mean_size": 15.5, "mean_absolute_difference_in_changes_between_members_as_percent_of_their_mean_size": 9.8}, "ωB97M-V on a cluster against r²SCAN+rVV10": {"on_each_member's_sign": {"agree": 9, "disagree": 0}, "on_each_pair's_order": {"agree": 36, "disagree": 0}, "mean_difference": 0.16, "mean_absolute_difference_as_percent_of_the_mean_size": 9.0, "mean_absolute_difference_in_changes_between_members_as_percent_of_their_mean_size": 7.0}}}, {"quantity": "the saddle's energy from the gas, in eV", "methods_and_checks": ["Plane-wave PAW DFT on slabs in VASP 6.6.1, with no zero-point terms. A learned potential proposed the structures, r²SCAN+rVV10 converged them, and any other method is a single point on those. Where 17 saddles from the same search were set against experiments, mostly for small molecules on silicon and metals, r²SCAN+rVV10's energy from the gas was off by 0.38 eV on average (70% of their mean size), and too low in 16. Against seven measured activation energies of eliminations from silanes, halodisilanes and germanes in the gas, r²SCAN+rVV10 with zero-point terms was off by 0.18 eV on average (8%), and missed our mark on the changes between like reactions (0.28 eV off, or about 100% of their mean size). On those molecules ωB97M-V (7%) and CCSD(T) (5%) met our marks. The highest step of one atom's removal didn't predict the measured activation energies of eight whole etches of Si and SiO₂, and missed our mark. Three of those, all by halogens or their atoms, had a stage for which no path to a stable product was found, and the other five were off by 0.8 eV on average (about 80%). These checks, and any counts of repeated searches, are from calculations in our DFT code, another code. The quickest 26 of 28 steps that were searched afresh in both codes had the same sort of outcome, though in one a search found only a part of the path. Their r²SCAN+rVV10 barriers and other energies differed by a mean 0.018 eV (under 2%), and by at most 0.05 eV but for two reaction energies (0.13 and 0.28 eV), whose searches probably found different products. The other 2 weren't compared. RPBE has no dispersion term, so can put a state that dispersion binds, as it does a large adsorbed molecule, far too high. The methods' agreement is therefore also counted without it. A value “on a cluster” is a hybrid's on the slab, corrected to the named method on a cluster that is cut from it, and so isn't independent of that hybrid's."], "members": [{"member": "CF₄", "r²SCAN+rVV10": 3.13, "CCSD(T) on a cluster": 3.69, "HSE06-D3(BJ)": 3.56, "rev-vdW-DF2": 3.04, "RPBE": 3.72, "ωB97M-V on a cluster": 3.47}, {"member": "CHF₃", "r²SCAN+rVV10": 2.53, "CCSD(T) on a cluster": 2.93, "HSE06-D3(BJ)": 2.88, "rev-vdW-DF2": 2.48, "RPBE": 3.1, "ωB97M-V on a cluster": 2.75}, {"member": "CH₃F", "r²SCAN+rVV10": 2.38, "CCSD(T) on a cluster": 2.75, "HSE06-D3(BJ)": 2.69, "rev-vdW-DF2": 2.29, "RPBE": 2.9, "ωB97M-V on a cluster": 2.6}, {"member": "COF₂", "r²SCAN+rVV10": 1.56, "CCSD(T) on a cluster": 1.97, "HSE06-D3(BJ)": 1.9, "rev-vdW-DF2": 1.55, "RPBE": 2.35, "ωB97M-V on a cluster": 1.85}, {"member": "ClF₃", "note": "Its own record lists a doubt.", "r²SCAN+rVV10": 0.41, "CCSD(T) on a cluster": 0.82, "HSE06-D3(BJ)": 0.74, "rev-vdW-DF2": 0.42, "RPBE": 1.18, "ωB97M-V on a cluster": 0.8}, {"member": "Cl₂", "note": "Its value was withheld."}, {"member": "FNO", "note": "Its own record lists a doubt.", "r²SCAN+rVV10": 0.28, "CCSD(T) on a cluster": 0.54, "HSE06-D3(BJ)": 0.53, "rev-vdW-DF2": 0.45, "RPBE": 1.12, "ωB97M-V on a cluster": 0.5}, {"member": "HCl", "r²SCAN+rVV10": 1.25, "CCSD(T) on a cluster": 1.53, "HSE06-D3(BJ)": 1.3, "rev-vdW-DF2": 1.19, "RPBE": 1.62, "ωB97M-V on a cluster": 1.38}, {"member": "HF", "r²SCAN+rVV10": 0.9, "CCSD(T) on a cluster": 1.19, "HSE06-D3(BJ)": 1.05, "rev-vdW-DF2": 0.9, "RPBE": 1.28, "ωB97M-V on a cluster": 1.06}, {"member": "H₂O", "r²SCAN+rVV10": 0.89, "CCSD(T) on a cluster": 1.21, "HSE06-D3(BJ)": 1.04, "rev-vdW-DF2": 0.92, "RPBE": 1.47, "ωB97M-V on a cluster": 1.08}, {"member": "NF₃", "note": "Its own record lists a doubt.", "r²SCAN+rVV10": 1.78, "HSE06-D3(BJ)": 2.46, "rev-vdW-DF2": 1.72, "RPBE": 2.35}], "agreement": {"margin": 0.03, "all methods but CCSD(T) on a cluster and RPBE and ωB97M-V on a cluster": {"on_each_member's_sign": {"agree": 10, "disagree": 0}, "on_each_pair's_order": {"agree": 43, "disagree": 0, "too_close_to_tell": 2}}, "all methods": {"on_each_member's_sign": {"agree": 10, "disagree": 0}, "on_each_pair's_order": {"agree": 42, "disagree": 0, "too_close_to_tell": 3}}, "HSE06-D3(BJ) against r²SCAN+rVV10": {"on_each_member's_sign": {"agree": 10, "disagree": 0}, "on_each_pair's_order": {"agree": 44, "disagree": 0, "too_close_to_tell": 1}, "mean_difference": 0.304, "mean_absolute_difference_as_percent_of_the_mean_size": 20.1, "mean_absolute_difference_in_changes_between_members_as_percent_of_their_mean_size": 17.5}, "rev-vdW-DF2 against r²SCAN+rVV10": {"on_each_member's_sign": {"agree": 10, "disagree": 0}, "on_each_pair's_order": {"agree": 43, "disagree": 0, "too_close_to_tell": 2}, "mean_difference": -0.015, "mean_absolute_difference_as_percent_of_the_mean_size": 3.8, "mean_absolute_difference_in_changes_between_members_as_percent_of_their_mean_size": 7.4}, "RPBE against r²SCAN+rVV10": {"on_each_member's_sign": {"agree": 10, "disagree": 0}, "on_each_pair's_order": {"agree": 43, "disagree": 0, "too_close_to_tell": 2}, "mean_difference": 0.598, "mean_absolute_difference_as_percent_of_the_mean_size": 39.6, "mean_absolute_difference_in_changes_between_members_as_percent_of_their_mean_size": 16.5}, "CCSD(T) on a cluster against r²SCAN+rVV10": {"on_each_member's_sign": {"agree": 9, "disagree": 0}, "on_each_pair's_order": {"agree": 35, "disagree": 0, "too_close_to_tell": 1}, "mean_difference": 0.367, "mean_absolute_difference_as_percent_of_the_mean_size": 24.8, "mean_absolute_difference_in_changes_between_members_as_percent_of_their_mean_size": 8.9}, "ωB97M-V on a cluster against r²SCAN+rVV10": {"on_each_member's_sign": {"agree": 9, "disagree": 0}, "on_each_pair's_order": {"agree": 35, "disagree": 0, "too_close_to_tell": 1}, "mean_difference": 0.24, "mean_absolute_difference_as_percent_of_the_mean_size": 16.2, "mean_absolute_difference_in_changes_between_members_as_percent_of_their_mean_size": 8.3}}}, {"quantity": "the adsorption energy, in eV", "methods_and_checks": ["Plane-wave PAW DFT on slabs in VASP 6.6.1, with no zero-point terms. A learned potential proposed the structures, r²SCAN+rVV10 converged them, and any other method is a single point on those. Where 17 saddles from the same search were set against experiments, mostly for small molecules on silicon and metals, r²SCAN+rVV10's energy from the gas was off by 0.38 eV on average (70% of their mean size), and too low in 16. Against seven measured activation energies of eliminations from silanes, halodisilanes and germanes in the gas, r²SCAN+rVV10 with zero-point terms was off by 0.18 eV on average (8%), and missed our mark on the changes between like reactions (0.28 eV off, or about 100% of their mean size). On those molecules ωB97M-V (7%) and CCSD(T) (5%) met our marks. The highest step of one atom's removal didn't predict the measured activation energies of eight whole etches of Si and SiO₂, and missed our mark. Three of those, all by halogens or their atoms, had a stage for which no path to a stable product was found, and the other five were off by 0.8 eV on average (about 80%). These checks, and any counts of repeated searches, are from calculations in our DFT code, another code. The quickest 26 of 28 steps that were searched afresh in both codes had the same sort of outcome, though in one a search found only a part of the path. Their r²SCAN+rVV10 barriers and other energies differed by a mean 0.018 eV (under 2%), and by at most 0.05 eV but for two reaction energies (0.13 and 0.28 eV), whose searches probably found different products. The other 2 weren't compared. RPBE has no dispersion term, so can put a state that dispersion binds, as it does a large adsorbed molecule, far too high. The methods' agreement is therefore also counted without it. A value “on a cluster” is a hybrid's on the slab, corrected to the named method on a cluster that is cut from it, and so isn't independent of that hybrid's."], "members": [{"member": "CF₄", "r²SCAN+rVV10": -0.24, "CCSD(T) on a cluster": -0.15, "HSE06-D3(BJ)": -0.14, "rev-vdW-DF2": -0.17, "RPBE": 0.16, "ωB97M-V on a cluster": -0.16}, {"member": "CHF₃", "r²SCAN+rVV10": -0.28, "CCSD(T) on a cluster": -0.19, "HSE06-D3(BJ)": -0.18, "rev-vdW-DF2": -0.2, "RPBE": 0.13, "ωB97M-V on a cluster": -0.2}, {"member": "CH₃F", "r²SCAN+rVV10": -0.32, "CCSD(T) on a cluster": -0.24, "HSE06-D3(BJ)": -0.23, "rev-vdW-DF2": -0.25, "RPBE": 0.1, "ωB97M-V on a cluster": -0.25}, {"member": "COF₂", "r²SCAN+rVV10": -0.32, "CCSD(T) on a cluster": -0.24, "HSE06-D3(BJ)": -0.24, "rev-vdW-DF2": -0.24, "RPBE": 0.12, "ωB97M-V on a cluster": -0.25}, {"member": "ClF₃", "note": "Its own record lists a doubt.", "r²SCAN+rVV10": -0.37, "CCSD(T) on a cluster": -0.22, "HSE06-D3(BJ)": -0.23, "rev-vdW-DF2": -0.29, "RPBE": 0.2, "ωB97M-V on a cluster": -0.23}, {"member": "Cl₂", "note": "Its own record lists a doubt.", "r²SCAN+rVV10": -0.28, "CCSD(T) on a cluster": -0.24, "HSE06-D3(BJ)": -0.25, "rev-vdW-DF2": -0.23, "RPBE": 0.19, "ωB97M-V on a cluster": -0.25}, {"member": "FNO", "note": "Its own record lists a doubt.", "r²SCAN+rVV10": -0.32, "CCSD(T) on a cluster": -0.2, "HSE06-D3(BJ)": -0.17, "rev-vdW-DF2": -0.23, "RPBE": 0.08, "ωB97M-V on a cluster": -0.19}, {"member": "HCl", "r²SCAN+rVV10": -0.21, "CCSD(T) on a cluster": -0.18, "HSE06-D3(BJ)": -0.2, "rev-vdW-DF2": -0.18, "RPBE": 0.11, "ωB97M-V on a cluster": -0.2}, {"member": "HF", "r²SCAN+rVV10": -0.27, "CCSD(T) on a cluster": -0.16, "HSE06-D3(BJ)": -0.16, "rev-vdW-DF2": -0.19, "RPBE": 0.09, "ωB97M-V on a cluster": -0.18}, {"member": "H₂O", "r²SCAN+rVV10": -0.35, "CCSD(T) on a cluster": -0.26, "HSE06-D3(BJ)": -0.26, "rev-vdW-DF2": -0.27, "RPBE": 0.05, "ωB97M-V on a cluster": -0.28}, {"member": "NF₃", "note": "Its own record lists a doubt.", "r²SCAN+rVV10": -0.24, "CCSD(T) on a cluster": -0.14, "HSE06-D3(BJ)": -0.13, "rev-vdW-DF2": -0.16, "RPBE": 0.23, "ωB97M-V on a cluster": -0.15}], "agreement": {"margin": 0.03, "all methods but CCSD(T) on a cluster and RPBE and ωB97M-V on a cluster": {"on_each_member's_sign": {"agree": 11, "disagree": 0}, "on_each_pair's_order": {"agree": 24, "disagree": 2, "too_close_to_tell": 29}}, "all methods": {"on_each_member's_sign": {"agree": 0, "disagree": 11}, "on_each_pair's_order": {"agree": 12, "disagree": 13, "too_close_to_tell": 30}}, "HSE06-D3(BJ) against r²SCAN+rVV10": {"on_each_member's_sign": {"agree": 11, "disagree": 0}, "on_each_pair's_order": {"agree": 25, "disagree": 2, "too_close_to_tell": 28}, "mean_difference": 0.0918, "mean_absolute_difference_as_percent_of_the_mean_size": 31.6, "mean_absolute_difference_in_changes_between_members_as_percent_of_their_mean_size": 79.0}, "rev-vdW-DF2 against r²SCAN+rVV10": {"on_each_member's_sign": {"agree": 11, "disagree": 0}, "on_each_pair's_order": {"agree": 33, "disagree": 0, "too_close_to_tell": 22}, "mean_difference": 0.0718, "mean_absolute_difference_as_percent_of_the_mean_size": 24.7, "mean_absolute_difference_in_changes_between_members_as_percent_of_their_mean_size": 29.0}, "CCSD(T) on a cluster against r²SCAN+rVV10": {"on_each_member's_sign": {"agree": 11, "disagree": 0}, "on_each_pair's_order": {"agree": 27, "disagree": 1, "too_close_to_tell": 27}, "mean_difference": 0.0891, "mean_absolute_difference_as_percent_of_the_mean_size": 30.6, "mean_absolute_difference_in_changes_between_members_as_percent_of_their_mean_size": 64.8}, "RPBE against r²SCAN+rVV10": {"on_each_member's_sign": {"agree": 0, "disagree": 11}, "on_each_pair's_order": {"agree": 18, "disagree": 8, "too_close_to_tell": 29}, "mean_difference": 0.424, "mean_absolute_difference_as_percent_of_the_mean_size": 145.6, "mean_absolute_difference_in_changes_between_members_as_percent_of_their_mean_size": 123.5}, "ωB97M-V on a cluster against r²SCAN+rVV10": {"on_each_member's_sign": {"agree": 11, "disagree": 0}, "on_each_pair's_order": {"agree": 25, "disagree": 1, "too_close_to_tell": 29}, "mean_difference": 0.0782, "mean_absolute_difference_as_percent_of_the_mean_size": 26.9, "mean_absolute_difference_in_changes_between_members_as_percent_of_their_mean_size": 71.6}}}, {"quantity": "the reaction energy, in eV", "methods_and_checks": ["Plane-wave PAW DFT on slabs in VASP 6.6.1, with no zero-point terms. A learned potential proposed the structures, r²SCAN+rVV10 converged them, and any other method is a single point on those. Where 17 saddles from the same search were set against experiments, mostly for small molecules on silicon and metals, r²SCAN+rVV10's energy from the gas was off by 0.38 eV on average (70% of their mean size), and too low in 16. Against seven measured activation energies of eliminations from silanes, halodisilanes and germanes in the gas, r²SCAN+rVV10 with zero-point terms was off by 0.18 eV on average (8%), and missed our mark on the changes between like reactions (0.28 eV off, or about 100% of their mean size). On those molecules ωB97M-V (7%) and CCSD(T) (5%) met our marks. The highest step of one atom's removal didn't predict the measured activation energies of eight whole etches of Si and SiO₂, and missed our mark. Three of those, all by halogens or their atoms, had a stage for which no path to a stable product was found, and the other five were off by 0.8 eV on average (about 80%). These checks, and any counts of repeated searches, are from calculations in our DFT code, another code. The quickest 26 of 28 steps that were searched afresh in both codes had the same sort of outcome, though in one a search found only a part of the path. Their r²SCAN+rVV10 barriers and other energies differed by a mean 0.018 eV (under 2%), and by at most 0.05 eV but for two reaction energies (0.13 and 0.28 eV), whose searches probably found different products. The other 2 weren't compared. RPBE has no dispersion term, so can put a state that dispersion binds, as it does a large adsorbed molecule, far too high. The methods' agreement is therefore also counted without it. A value “on a cluster” is a hybrid's on the slab, corrected to the named method on a cluster that is cut from it, and so isn't independent of that hybrid's."], "members": [{"member": "CF₄", "r²SCAN+rVV10": 0.38, "CCSD(T) on a cluster": 0.56, "HSE06-D3(BJ)": 0.64, "rev-vdW-DF2": 0.58, "RPBE": 1.47, "ωB97M-V on a cluster": 0.56}, {"member": "CHF₃", "note": "It's to the lowest product found. The path's own is +0.35 eV in r²SCAN+rVV10.", "r²SCAN+rVV10": 0.28, "HSE06-D3(BJ)": 0.52, "rev-vdW-DF2": 0.48, "RPBE": 1.36}, {"member": "CH₃F", "r²SCAN+rVV10": 0.1, "CCSD(T) on a cluster": 0.21, "HSE06-D3(BJ)": 0.27, "rev-vdW-DF2": 0.25, "RPBE": 0.98, "ωB97M-V on a cluster": 0.21}, {"member": "COF₂", "note": "It's to the lowest product found. The path's own is +0.15 eV in r²SCAN+rVV10.", "r²SCAN+rVV10": 0.1, "HSE06-D3(BJ)": 0.31, "rev-vdW-DF2": 0.28, "RPBE": 1.06}, {"member": "ClF₃", "note": "Its own record lists a doubt. It's to the lowest product found. The path's own is +0.25 eV in r²SCAN+rVV10.", "r²SCAN+rVV10": -0.34, "HSE06-D3(BJ)": -0.05, "rev-vdW-DF2": -0.08, "RPBE": 0.95}, {"member": "Cl₂", "note": "Its own record lists a doubt. It's to the lowest product found, which is at another bond or site than the path. The path's own is +1.86 eV in r²SCAN+rVV10.", "r²SCAN+rVV10": 1.52, "HSE06-D3(BJ)": 1.71, "rev-vdW-DF2": 1.58, "RPBE": 2.43}, {"member": "FNO", "note": "Its own record lists a doubt. It's to the lowest product found, which is at another bond or site than the path. The path's own is +0.22 eV in r²SCAN+rVV10.", "r²SCAN+rVV10": 0.07, "HSE06-D3(BJ)": 0.37, "rev-vdW-DF2": 0.26, "RPBE": 1.02}, {"member": "HCl", "note": "It's to the lowest product found, which is at another bond or site than the path. The path's own is +0.73 eV in r²SCAN+rVV10.", "r²SCAN+rVV10": 0.13, "HSE06-D3(BJ)": 0.19, "rev-vdW-DF2": 0.15, "RPBE": 0.53}, {"member": "HF", "note": "It's to the lowest product found, which is at another bond or site than the path. The path's own is +0.03 eV in r²SCAN+rVV10.", "r²SCAN+rVV10": -0.4, "HSE06-D3(BJ)": -0.25, "rev-vdW-DF2": -0.3, "RPBE": -0.03}, {"member": "H₂O", "note": "It's to the lowest product found, which is at another bond or site than the path. The path's own is +0.30 eV in r²SCAN+rVV10.", "r²SCAN+rVV10": -0.16, "HSE06-D3(BJ)": -0.05, "rev-vdW-DF2": -0.09, "RPBE": 0.27}, {"member": "NF₃", "note": "Its own record lists a doubt.", "r²SCAN+rVV10": 0.03, "CCSD(T) on a cluster": 0.16, "HSE06-D3(BJ)": 0.26, "rev-vdW-DF2": 0.23, "RPBE": 1.06, "ωB97M-V on a cluster": 0.19}], "agreement": {"margin": 0.03, "all methods but CCSD(T) on a cluster and RPBE and ωB97M-V on a cluster": {"on_each_member's_sign": {"agree": 10, "disagree": 0, "too_close_to_tell": 1}, "on_each_pair's_order": {"agree": 45, "disagree": 2, "too_close_to_tell": 8}}, "all methods": {"on_each_member's_sign": {"agree": 7, "disagree": 2, "too_close_to_tell": 2}, "on_each_pair's_order": {"agree": 42, "disagree": 7, "too_close_to_tell": 6}}, "HSE06-D3(BJ) against r²SCAN+rVV10": {"on_each_member's_sign": {"agree": 10, "disagree": 0, "too_close_to_tell": 1}, "on_each_pair's_order": {"agree": 46, "disagree": 2, "too_close_to_tell": 7}, "mean_difference": 0.201, "mean_absolute_difference_as_percent_of_the_mean_size": 63.0, "mean_absolute_difference_in_changes_between_members_as_percent_of_their_mean_size": 17.3}, "rev-vdW-DF2 against r²SCAN+rVV10": {"on_each_member's_sign": {"agree": 10, "disagree": 0, "too_close_to_tell": 1}, "on_each_pair's_order": {"agree": 45, "disagree": 2, "too_close_to_tell": 8}, "mean_difference": 0.148, "mean_absolute_difference_as_percent_of_the_mean_size": 46.4, "mean_absolute_difference_in_changes_between_members_as_percent_of_their_mean_size": 17.0}, "RPBE against r²SCAN+rVV10": {"on_each_member's_sign": {"agree": 7, "disagree": 2, "too_close_to_tell": 2}, "on_each_pair's_order": {"agree": 42, "disagree": 6, "too_close_to_tell": 7}, "mean_difference": 0.854, "mean_absolute_difference_as_percent_of_the_mean_size": 267.5, "mean_absolute_difference_in_changes_between_members_as_percent_of_their_mean_size": 68.9}, "CCSD(T) on a cluster against r²SCAN+rVV10": {"on_each_member's_sign": {"agree": 2, "disagree": 0, "too_close_to_tell": 1}, "on_each_pair's_order": {"agree": 3, "disagree": 0}, "mean_difference": 0.14, "mean_absolute_difference_as_percent_of_the_mean_size": 82.4, "mean_absolute_difference_in_changes_between_members_as_percent_of_their_mean_size": 20.0}, "ωB97M-V on a cluster against r²SCAN+rVV10": {"on_each_member's_sign": {"agree": 2, "disagree": 0, "too_close_to_tell": 1}, "on_each_pair's_order": {"agree": 2, "disagree": 0, "too_close_to_tell": 1}, "mean_difference": 0.15, "mean_absolute_difference_as_percent_of_the_mean_size": 88.2, "mean_absolute_difference_in_changes_between_members_as_percent_of_their_mean_size": 20.0}}}]}